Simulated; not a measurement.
{"formula": "Sr2InAl7", "space_group": "P-4m2", "property": "relaxed structure and formation energy", "method": {"name": "r²SCAN", "program": "dft", "known_error": "On alloys and other crystals with few anions or none in our tests, it missed measured formation enthalpies by 0.05 eV per atom and volumes by 1.5% on average. Its competing phases and elements may have used any of our builds. Put on one zero, their energies agreed within 0.13 meV per atom in nine of ten, but about one magnetic run in fifty ended in another state."}, "notes": ["A learned potential took the relaxation's first steps, and DFT finished it. No distortion of lower symmetry was looked for, except any that an order of spins or orbitals brings, so the crystal may be unstable against one.", "The hull is built from a list of measured and predicted phases of these elements, in the same method. Most of those were relaxed by a learned potential and then loosely by DFT, which in a few left the potential's cell as it was.", "The states at the Fermi level are averaged over about 0.1 eV.", "A label such as Al1 counts that element's sites, in the structure's order.", "The formation energy is relative to fcc Sr (ferromagnetic in r²SCAN, unlike the real metal; the moments lower that metal by about 8 meV per Sr atom), tetragonal In and fcc Al.", "Our list of phases has no other structure of this formula, so none was compared."], "structure": {"cell": {"a": 4.525, "c": 11.252}, "sites": [["Sr", "2g", 0, 0.5, 0.2551], ["In", "1a", 0, 0, 0], ["Al", "1b", 0.5, 0.5, 0], ["Al", "1c", 0.5, 0.5, 0.5], ["Al", "1d", 0, 0, 0.5], ["Al", "2g", 0, 0.5, 0.6298], ["Al", "2g", 0, 0.5, 0.8607]], "relaxed_in": "r²SCAN", "before_relaxation": {"source": "a calculated one from the Alexandria database", "space_group": "P-4m2", "cell": {"a": 4.523, "c": 11.342}, "sites": [["Sr", "2g", 0, 0.5, 0.2549], ["In", "1a", 0, 0, 0], ["Al", "1b", 0.5, 0.5, 0], ["Al", "1c", 0.5, 0.5, 0.5], ["Al", "1d", 0, 0, 0.5], ["Al", "2g", 0, 0.5, 0.6298], ["Al", "2g", 0, 0.5, 0.8603]]}}, "values": {"formation_energy_eV_per_atom": -0.265, "energy_above_hull_meV_per_atom": 24, "cohesive_energy_eV_per_atom": 3.38, "band_gap_eV": 0.0, "states_at_fermi_level_per_eV_per_atom": 0.2, "unenhanced_sommerfeld_coefficient_mJ_per_K2_per_mol_of_atoms": 0.47, "density_g_per_cm3": 3.45, "volume_Å3_per_atom": 23.04, "magnetic_order": "none", "dimensions_of_bonding": 3, "is_polar": false, "nearest_neighbours_Å": {"Al–Al": 2.6, "In–Al": 2.75, "Sr–Al": 3.45}, "neighbours": {"Sr": "14 Al (8 at 3.45, 4 at 3.57 and 2 at 3.66 Å) and 2 In at 3.66 Å", "In": "8 Al (4 at 2.75 and 4 at 3.20 Å) and 4 Sr at 3.66 Å [distorted cuboctahedron]", "Al1": "4 Al at 2.75 Å, 4 In at 3.20 Å and 4 Sr at 3.66 Å [distorted cuboctahedron]", "Al2 and Al3": "8 Al (4 at 2.69 and 4 at 3.20 Å) and 4 Sr at 3.57 Å [distorted cuboctahedron]", "Al4": "5 Al (1 at 2.60 and 4 at 2.69 Å) and 4 Sr at 3.45 Å", "Al5": "3 Al (1 at 2.60 and 2 at 2.75 Å), 2 In at 2.75 Å and 4 Sr at 3.45 Å"}, "lowest_mixture_of_other_formulas": [{"formula": "SrAl4", "space_group": "I4/mmm", "share_of_atoms": 0.75, "formation_energy_eV_per_atom": -0.26, "structure_is_from": "the Materials Project"}, {"formula": "SrIn2", "space_group": "P6_3/mmc", "share_of_atoms": 0.15, "formation_energy_eV_per_atom": -0.621, "structure_is_from": "the Materials Project"}, {"formula": "Al", "share_of_atoms": 0.1}], "energy_above_that_mixture_meV_per_atom": 24}, "notes_on_the_results": {"notes": ["The relaxed crystal is itself among the listed phases, one from Alexandria.", "No moments survive from a start with parallel spins.", "Its electrons could fill whole bands, but these overlap the next by at least 0.72 eV."]}, "run_times": {"relaxation_and_ground_state": ["The learned potential PET-MAD, first guess at the structure, which DFT may not use (10 atoms): 22 s on 4 vCPUs (AMD EPYC).", "r²SCAN single point, 4 runs (10 atoms): from 7 s (128 k-points, light settings) to 14 s (36 k-points, spin-polarised) on 4 vCPUs (AMD EPYC), summing to 45 s.", "r²SCAN relaxation (10 atoms, 192 k-points, 4 steps): 9 s on 16 vCPUs (AMD EPYC).", "r²SCAN single point with band energies (10 atoms, 196 k-points, bands at 121 k-points): 14 s on 16 vCPUs (Intel Xeon).", "Together these used 11 vCPU-minutes."]}}